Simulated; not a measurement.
{"formula": "InGaS2", "space_group": "I4/mcm", "property": "electric field gradients and quadrupole couplings", "method": {"name": "r²SCAN", "program": "dft", "known_error": "In our tests on 74 crystals, 83 quadrupole couplings of various elements lay typically 10% from the measured ones, and within 25% four times in five, though small ones can be far off."}, "notes": ["The gradients are for atoms at rest. Vzz is the tensor's principal value of largest size. A coupling is the size of eQVzz/h, for the isotope's tabulated quadrupole moment Q (Stone, IAEA, INDC(NDS)-0833, 2021).", "Spin–orbit coupling is left out, which can move the gradients at and beside In. In our tests it moved some heavy elements' by next to nothing, and Bi's in Bi₂Se₃ by over half."], "caution": "Some of these results are doubtful; see the notes after them.", "values": {"sites": {"In": {"Vzz_1e21_V_per_m2": -6.36, "asymmetry": 0.0, "isotope": "115In", "quadrupole_coupling_size_MHz": 119, "highest_NQR_line_MHz": 19.8}, "Ga": {"Vzz_1e21_V_per_m2": -2.51, "asymmetry": 0.0, "Vzz_axis": "along c", "isotope": "69Ga", "quadrupole_coupling_size_MHz": 10.4, "highest_NQR_line_MHz": 5.2}, "S": {"Vzz_1e21_V_per_m2": -7.06, "asymmetry": 0.87, "isotope": "33S", "quadrupole_coupling_size_MHz": 11.8, "highest_NQR_line_MHz": 6.62}}}, "structure": {"cell": {"a": 7.855, "c": 6.088}, "sites": [["In", "4a", 0, 0, 0.25], ["Ga", "4b", 0, 0.5, 0.25], ["S", "8h", 0.1553, 0.6553, 0]], "relaxed_in": "r²SCAN", "starting_structure": "a calculated one from the Alexandria database"}, "ground_state": {"method": "r²SCAN", "program": "dft", "energy_above_hull_meV_per_atom": 95, "magnetic_order": "none"}, "notes_on_the_results": {"notes": ["By Löwdin's projections, Ga's p orbital along the axis of Vzz holds 0.54 electrons, and the two across it 0.56 each on average. These counts move charge from anions to cations, so they compare only between sites with like neighbours, and to about 0.03 electron. In our tests an imbalance of under 0.2 electron followed the gradient poorly.", "Where the asymmetry is near 1, Vzz's sign and axis say little.", "The remaining notes are on the crystal's structure and ground state.", "Another structure of this formula, one from Alexandria in space group I4/mcm too but with its atoms arranged differently, lies 76 meV per atom below the crystal.", "In r²SCAN, a gap as narrow as this crystal's is often half the real one, or less."]}, "run_times": {"this_property": ["r²SCAN single point with electric field gradients (8 atoms, 192 k-points): 6 s on 4 vCPUs (Intel Xeon).", "r²SCAN single point (8 atoms, 192 k-points): 8 s on 4 vCPUs (Intel Xeon).", "Together these used 56 vCPU-seconds."]}}